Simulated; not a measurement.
{"formula": "PdAgZn3", "space_group": "P2_1/m", "property": "plasma frequency and Fermi velocity", "method": {"name": "r²SCAN", "program": "The DFT code and BoltzTraP2 26.3.1", "known_error": "In our tests on 28 metals, its plasma frequencies missed the measured ones by 13% in the median and were mostly too high, most of all in the magnets Fe and FeSn, at 1.7 and 2.6 times the measured."}, "notes": ["BoltzTraP2 interpolated the bands from 5461 irreducible k-points. The sums over the Fermi surface are at 300 K, without spin–orbit coupling. The plasma frequency is Drude's, unscreened. All electrons are taken to have one mean free path λ, which isn't calculated. Correlations that make electrons heavier are left out."], "structure": {"cell": {"a": 4.553, "b": 4.46, "c": 7.506, "beta": 107.66}, "sites": [["Pd", "2e", 0.1115, 0.25, 0.2939], ["Ag", "2e", 0.3052, 0.25, 0.7014], ["Zn", "2e", 0.5022, 0.25, 0.1002], ["Zn", "2e", 0.7079, 0.25, 0.5015], ["Zn", "2e", 0.9026, 0.25, 0.9077]], "relaxed_in": "r²SCAN", "starting_structure": "a calculated one from the Alexandria database"}, "values": {"plasma_frequency_eV": 7.44, "rms_fermi_velocity_1e5_m_per_s": 11.2, "resistivity_times_mean_free_path_1e-16_ohm_m2": 10.2, "lowest_plasma_frequency_eV": 5.54, "highest_plasma_frequency_eV": 8.41, "resistivity_times_mean_free_path_along_best_axis_1e-16_ohm_m2": 8.06, "resistivity_times_mean_free_path_along_worst_axis_1e-16_ohm_m2": 17.8}, "ground_state": {"method": "r²SCAN", "program": "dft", "energy_above_hull_meV_per_atom": 45, "magnetic_order": "none"}, "notes_on_the_results": {"notes": ["The plasma frequency is 8.41 eV along b, 8.03 along a and 5.54 normal to the ab plane, with a root mean square of 7.44. On their own k-mesh, these sums have 0.24 states per eV and atom at the Fermi level.", "The resistivity times λ is 8.06 × 10⁻¹⁶ Ω m² along b, 8.74 along a and 17.8 normal to the ab plane, with a harmonic mean of 10.2.", "The remaining notes are on the crystal's structure and ground state.", "The crystal's relaxation began in space group P-1 with 10 atoms in the primitive cell, and ended within 0.03 Å of the higher symmetry of space group P2_1/m."]}, "run_times": {"this_property": ["r²SCAN single point with band energies, 11 runs (10 atoms, 288 k-points): from 16 s (bands at 266 k-points) to 35 s (bands at 1,365 k-points) on 16 vCPUs, summing to 5.0 min.", "BoltzTraP2, band interpolation and Boltzmann transport, 3 runs (10 atoms, 6 bands): from 14 s (694 irreducible k-points) to 27 s (1,912 irreducible k-points) on 4 vCPUs (AMD EPYC), summing to 57 s.", "BoltzTraP2, band interpolation and Boltzmann transport (10 atoms, 6 bands, 5,461 irreducible k-points): 65 s on 32 vCPUs (AMD EPYC).", "Together these used 2.0 vCPU-hours."]}}